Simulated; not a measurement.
{"series": "the step Si–Si + H₂ → Si–H + H–Si, at the O vacancy of amorphous SiO₂ in a stack of HfO₂/SiO₂ on Si(110), by its depth at interface 1, the upper (110) face of Si under SiO₂", "what_changes": "its depth, and with it the local bonds and strain, which differ from site to site", "about": "These values are gathered from the members' own records, and the series may have further members that aren't given here. A pair of members is compared in the methods that have both. The methods disagree on it if two put it in opposite orders, each by more than any stated margin, and it's otherwise too close to tell if one is within that margin. Signs are counted likewise. A percentage is null where the mean size is within the margin. Agreement between methods doesn't show that they're right.", "quantities": [{"quantity": "the barrier from the start, in eV", "methods_and_checks": ["Plane-wave PAW DFT, with waves that fade out about a cutoff of 510 eV and end at 561, the one k-point (¼, ¼, ¼) and 0.01 eV of Gaussian smearing. A learned potential proposed each route, and r²SCAN and HSE06 each relaxed its ends and its elastic band, unless a member's note says otherwise. The other hybrids are single points on HSE06's path, and the other functionals on r²SCAN's. Each member has its own lowest route, so the partner atoms can differ, as well as what the series changes. A route has a start and an end. Each is this route's own local minimum, with the reactants or the products side by side, and their lowest form can lie well under it. A site alone was relaxed once from the clean stack's structure, with no search for lower forms. Against 10 measured activation energies of H₂'s reaction with dangling bonds and of the H's loss, with zero-point terms, HSE06 was 0.35 eV off on average (16% of their size). That missed our marks, but beat predicting no change between like cases. The others' mean misses were: HISS 0.36 eV (17%), r²SCAN 0.39 eV (18%). At the Si and Ge of a channel, its barriers counted from H₂ in the gas were on average 0.33 eV too low (21%), and its energies to free an H atom 0.48 eV too high (18%). Some of the measured barriers count from H₂ dissolved in the oxide, which could move that first error by 0.1 eV (6%) either way. Those are all in Si, SiGe, SiC or SiO₂, and no other material's, passivant's or step's energy was checked."], "members": [{"member": "at a depth of 0.3 Å (O98, which was bonded to four O)", "HSE06": 1.12, "HISS": 1.15, "r²SCAN": 1.17, "r²SCAN+rVV10": 1.19, "RPBE": 1.26}, {"member": "at a depth of 0.5 Å (O100, which was bonded to four O)", "HSE06": 1.27, "HISS": 1.42, "r²SCAN": 1.18, "r²SCAN+rVV10": 1.17, "RPBE": 1.09}, {"member": "at a depth of 1.2 Å (O97, which was bonded to four O)", "HSE06": 1.33, "HISS": 1.45, "r²SCAN": 1.33, "r²SCAN+rVV10": 1.33, "RPBE": 1.32}, {"member": "at a depth of 1.9 Å (O209, which was bonded to four O)", "HSE06": 1.82, "HISS": 1.88, "r²SCAN": 1.72, "r²SCAN+rVV10": 1.72, "RPBE": 1.86}], "agreement": {"margin": 0.05, "all methods": {"on_each_member's_sign": {"agree": 4, "disagree": 0}, "on_each_pair's_order": {"agree": 4, "disagree": 1, "too_close_to_tell": 1}}, "HISS against HSE06": {"on_each_member's_sign": {"agree": 4, "disagree": 0}, "on_each_pair's_order": {"agree": 5, "disagree": 0, "too_close_to_tell": 1}, "mean_difference": 0.09, "mean_absolute_difference_as_percent_of_the_mean_size": 6.5, "mean_absolute_difference_in_changes_between_members_as_percent_of_their_mean_size": 19.4}, "r²SCAN against HSE06": {"on_each_member's_sign": {"agree": 4, "disagree": 0}, "on_each_pair's_order": {"agree": 5, "disagree": 0, "too_close_to_tell": 1}, "mean_difference": -0.035, "mean_absolute_difference_as_percent_of_the_mean_size": 4.3, "mean_absolute_difference_in_changes_between_members_as_percent_of_their_mean_size": 25.0}, "r²SCAN+rVV10 against HSE06": {"on_each_member's_sign": {"agree": 4, "disagree": 0}, "on_each_pair's_order": {"agree": 5, "disagree": 0, "too_close_to_tell": 1}, "mean_difference": -0.0325, "mean_absolute_difference_as_percent_of_the_mean_size": 4.9, "mean_absolute_difference_in_changes_between_members_as_percent_of_their_mean_size": 28.2}, "RPBE against HSE06": {"on_each_member's_sign": {"agree": 4, "disagree": 0}, "on_each_pair's_order": {"agree": 5, "disagree": 1}, "mean_difference": -0.0025, "mean_absolute_difference_as_percent_of_the_mean_size": 6.7, "mean_absolute_difference_in_changes_between_members_as_percent_of_their_mean_size": 46.8}}}, {"quantity": "the reverse barrier, in eV", "methods_and_checks": ["Plane-wave PAW DFT, with waves that fade out about a cutoff of 510 eV and end at 561, the one k-point (¼, ¼, ¼) and 0.01 eV of Gaussian smearing. A learned potential proposed each route, and r²SCAN and HSE06 each relaxed its ends and its elastic band, unless a member's note says otherwise. The other hybrids are single points on HSE06's path, and the other functionals on r²SCAN's. Each member has its own lowest route, so the partner atoms can differ, as well as what the series changes. A route has a start and an end. Each is this route's own local minimum, with the reactants or the products side by side, and their lowest form can lie well under it. A site alone was relaxed once from the clean stack's structure, with no search for lower forms. Against 10 measured activation energies of H₂'s reaction with dangling bonds and of the H's loss, with zero-point terms, HSE06 was 0.35 eV off on average (16% of their size). That missed our marks, but beat predicting no change between like cases. The others' mean misses were: HISS 0.36 eV (17%), r²SCAN 0.39 eV (18%). At the Si and Ge of a channel, its barriers counted from H₂ in the gas were on average 0.33 eV too low (21%), and its energies to free an H atom 0.48 eV too high (18%). Some of the measured barriers count from H₂ dissolved in the oxide, which could move that first error by 0.1 eV (6%) either way. Those are all in Si, SiGe, SiC or SiO₂, and no other material's, passivant's or step's energy was checked."], "members": [{"member": "at a depth of 0.3 Å (O98, which was bonded to four O)", "HSE06": 2.36, "HISS": 2.6, "r²SCAN": 2.34, "r²SCAN+rVV10": 2.31, "RPBE": 2.09}, {"member": "at a depth of 0.5 Å (O100, which was bonded to four O)", "HSE06": 1.97, "HISS": 2.19, "r²SCAN": 1.91, "r²SCAN+rVV10": 1.89, "RPBE": 1.78}, {"member": "at a depth of 1.2 Å (O97, which was bonded to four O)", "HSE06": 2.63, "HISS": 2.95, "r²SCAN": 2.58, "r²SCAN+rVV10": 2.54, "RPBE": 2.25}, {"member": "at a depth of 1.9 Å (O209, which was bonded to four O)", "HSE06": 2.31, "HISS": 2.43, "r²SCAN": 2.23, "r²SCAN+rVV10": 2.2, "RPBE": 2.28}], "agreement": {"margin": 0.05, "all methods": {"on_each_member's_sign": {"agree": 4, "disagree": 0}, "on_each_pair's_order": {"agree": 4, "disagree": 1, "too_close_to_tell": 1}}, "HISS against HSE06": {"on_each_member's_sign": {"agree": 4, "disagree": 0}, "on_each_pair's_order": {"agree": 5, "disagree": 0, "too_close_to_tell": 1}, "mean_difference": 0.225, "mean_absolute_difference_as_percent_of_the_mean_size": 9.7, "mean_absolute_difference_in_changes_between_members_as_percent_of_their_mean_size": 30.5}, "r²SCAN against HSE06": {"on_each_member's_sign": {"agree": 4, "disagree": 0}, "on_each_pair's_order": {"agree": 5, "disagree": 0, "too_close_to_tell": 1}, "mean_difference": -0.0525, "mean_absolute_difference_as_percent_of_the_mean_size": 2.3, "mean_absolute_difference_in_changes_between_members_as_percent_of_their_mean_size": 9.4}, "r²SCAN+rVV10 against HSE06": {"on_each_member's_sign": {"agree": 4, "disagree": 0}, "on_each_pair's_order": {"agree": 5, "disagree": 0, "too_close_to_tell": 1}, "mean_difference": -0.0825, "mean_absolute_difference_as_percent_of_the_mean_size": 3.6, "mean_absolute_difference_in_changes_between_members_as_percent_of_their_mean_size": 9.4}, "RPBE against HSE06": {"on_each_member's_sign": {"agree": 4, "disagree": 0}, "on_each_pair's_order": {"agree": 4, "disagree": 0, "too_close_to_tell": 2}, "mean_difference": -0.218, "mean_absolute_difference_as_percent_of_the_mean_size": 9.4, "mean_absolute_difference_in_changes_between_members_as_percent_of_their_mean_size": 55.7}}}, {"quantity": "the reaction energy, in eV", "methods_and_checks": ["Plane-wave PAW DFT, with waves that fade out about a cutoff of 510 eV and end at 561, the one k-point (¼, ¼, ¼) and 0.01 eV of Gaussian smearing. A learned potential proposed each route, and r²SCAN and HSE06 each relaxed its ends and its elastic band, unless a member's note says otherwise. The other hybrids are single points on HSE06's path, and the other functionals on r²SCAN's. Each member has its own lowest route, so the partner atoms can differ, as well as what the series changes. A route has a start and an end. Each is this route's own local minimum, with the reactants or the products side by side, and their lowest form can lie well under it. A site alone was relaxed once from the clean stack's structure, with no search for lower forms. Against 10 measured activation energies of H₂'s reaction with dangling bonds and of the H's loss, with zero-point terms, HSE06 was 0.35 eV off on average (16% of their size). That missed our marks, but beat predicting no change between like cases. The others' mean misses were: HISS 0.36 eV (17%), r²SCAN 0.39 eV (18%). At the Si and Ge of a channel, its barriers counted from H₂ in the gas were on average 0.33 eV too low (21%), and its energies to free an H atom 0.48 eV too high (18%). Some of the measured barriers count from H₂ dissolved in the oxide, which could move that first error by 0.1 eV (6%) either way. Those are all in Si, SiGe, SiC or SiO₂, and no other material's, passivant's or step's energy was checked."], "members": [{"member": "at a depth of 0.3 Å (O98, which was bonded to four O)", "HSE06": -1.24, "HISS": -1.45, "r²SCAN": -1.17, "r²SCAN+rVV10": -1.12, "RPBE": -0.84}, {"member": "at a depth of 0.5 Å (O100, which was bonded to four O)", "HSE06": -0.7, "HISS": -0.77, "r²SCAN": -0.73, "r²SCAN+rVV10": -0.71, "RPBE": -0.69}, {"member": "at a depth of 1.2 Å (O97, which was bonded to four O)", "HSE06": -1.3, "HISS": -1.5, "r²SCAN": -1.24, "r²SCAN+rVV10": -1.21, "RPBE": -0.93}, {"member": "at a depth of 1.9 Å (O209, which was bonded to four O)", "HSE06": -0.49, "HISS": -0.54, "r²SCAN": -0.51, "r²SCAN+rVV10": -0.48, "RPBE": -0.41}], "agreement": {"margin": 0.05, "all methods": {"on_each_member's_sign": {"agree": 4, "disagree": 0}, "on_each_pair's_order": {"agree": 5, "disagree": 0, "too_close_to_tell": 1}}, "HISS against HSE06": {"on_each_member's_sign": {"agree": 4, "disagree": 0}, "on_each_pair's_order": {"agree": 5, "disagree": 0, "too_close_to_tell": 1}, "mean_difference": -0.133, "mean_absolute_difference_as_percent_of_the_mean_size": 14.2, "mean_absolute_difference_in_changes_between_members_as_percent_of_their_mean_size": 20.5}, "r²SCAN against HSE06": {"on_each_member's_sign": {"agree": 4, "disagree": 0}, "on_each_pair's_order": {"agree": 6, "disagree": 0}, "mean_difference": 0.02, "mean_absolute_difference_as_percent_of_the_mean_size": 4.8, "mean_absolute_difference_in_changes_between_members_as_percent_of_their_mean_size": 12.8}, "r²SCAN+rVV10 against HSE06": {"on_each_member's_sign": {"agree": 4, "disagree": 0}, "on_each_pair's_order": {"agree": 6, "disagree": 0}, "mean_difference": 0.0525, "mean_absolute_difference_as_percent_of_the_mean_size": 6.2, "mean_absolute_difference_in_changes_between_members_as_percent_of_their_mean_size": 15.8}, "RPBE against HSE06": {"on_each_member's_sign": {"agree": 4, "disagree": 0}, "on_each_pair's_order": {"agree": 6, "disagree": 0}, "mean_difference": 0.215, "mean_absolute_difference_as_percent_of_the_mean_size": 23.1, "mean_absolute_difference_in_changes_between_members_as_percent_of_their_mean_size": 49.2}}}, {"quantity": "the top's height over the separated reactants, with the site neutral, any molecule in the gas and any carrier at the band edge of Si, in eV", "methods_and_checks": ["Plane-wave PAW DFT, with waves that fade out about a cutoff of 510 eV and end at 561, the one k-point (¼, ¼, ¼) and 0.01 eV of Gaussian smearing. A learned potential proposed each route, and r²SCAN and HSE06 each relaxed its ends and its elastic band, unless a member's note says otherwise. The other hybrids are single points on HSE06's path, and the other functionals on r²SCAN's. Each member has its own lowest route, so the partner atoms can differ, as well as what the series changes. A route has a start and an end. Each is this route's own local minimum, with the reactants or the products side by side, and their lowest form can lie well under it. A site alone was relaxed once from the clean stack's structure, with no search for lower forms. Against 10 measured activation energies of H₂'s reaction with dangling bonds and of the H's loss, with zero-point terms, HSE06 was 0.35 eV off on average (16% of their size). That missed our marks, but beat predicting no change between like cases. The others' mean misses were: HISS 0.36 eV (17%), r²SCAN 0.39 eV (18%). At the Si and Ge of a channel, its barriers counted from H₂ in the gas were on average 0.33 eV too low (21%), and its energies to free an H atom 0.48 eV too high (18%). Some of the measured barriers count from H₂ dissolved in the oxide, which could move that first error by 0.1 eV (6%) either way. Those are all in Si, SiGe, SiC or SiO₂, and no other material's, passivant's or step's energy was checked."], "members": [{"member": "at a depth of 0.3 Å (O98, which was bonded to four O)", "HSE06": 1.21, "HISS": 1.21, "r²SCAN": 1.19, "r²SCAN+rVV10": 1.09, "RPBE": 1.55}, {"member": "at a depth of 0.5 Å (O100, which was bonded to four O)", "HSE06": 2.08, "HISS": 2.2, "r²SCAN": 1.99, "r²SCAN+rVV10": 1.89, "RPBE": 2.22}, {"member": "at a depth of 1.2 Å (O97, which was bonded to four O)", "HSE06": 1.89, "HISS": 1.95, "r²SCAN": 1.81, "r²SCAN+rVV10": 1.72, "RPBE": 2.1}, {"member": "at a depth of 1.9 Å (O209, which was bonded to four O)", "HSE06": 2.3, "HISS": 2.32, "r²SCAN": 2.13, "r²SCAN+rVV10": 2.01, "RPBE": 2.68}], "agreement": {"margin": 0.05, "all methods": {"on_each_member's_sign": {"agree": 4, "disagree": 0}, "on_each_pair's_order": {"agree": 6, "disagree": 0}}, "HISS against HSE06": {"on_each_member's_sign": {"agree": 4, "disagree": 0}, "on_each_pair's_order": {"agree": 6, "disagree": 0}, "mean_difference": 0.05, "mean_absolute_difference_as_percent_of_the_mean_size": 2.7, "mean_absolute_difference_in_changes_between_members_as_percent_of_their_mean_size": 11.6}, "r²SCAN against HSE06": {"on_each_member's_sign": {"agree": 4, "disagree": 0}, "on_each_pair's_order": {"agree": 6, "disagree": 0}, "mean_difference": -0.09, "mean_absolute_difference_as_percent_of_the_mean_size": 4.8, "mean_absolute_difference_in_changes_between_members_as_percent_of_their_mean_size": 13.3}, "r²SCAN+rVV10 against HSE06": {"on_each_member's_sign": {"agree": 4, "disagree": 0}, "on_each_pair's_order": {"agree": 6, "disagree": 0}, "mean_difference": -0.193, "mean_absolute_difference_as_percent_of_the_mean_size": 10.3, "mean_absolute_difference_in_changes_between_members_as_percent_of_their_mean_size": 15.3}, "RPBE against HSE06": {"on_each_member's_sign": {"agree": 4, "disagree": 0}, "on_each_pair's_order": {"agree": 6, "disagree": 0}, "mean_difference": 0.268, "mean_absolute_difference_as_percent_of_the_mean_size": 14.3, "mean_absolute_difference_in_changes_between_members_as_percent_of_their_mean_size": 24.6}}}]}